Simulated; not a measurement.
{"formula": "V3PdN", "space_group": "Cmcm", "property": "orbital make-up of the electronic states", "method": {"name": "r²SCAN, with Löwdin's projections of the states", "program": "our DFT code", "known_error": "In our tests on 61 crystals, our DFT code and VASP agreed within 0.05 eV on a centre and 1 point on a share nine times in ten, but another choice of orbitals often changes a share by 10 to 60% of itself, and typically moves a centre by 0.1 eV, or by 0.3 for an early metal's d and 0.7 for a metal's p."}, "notes": ["Our DFT code projects the states on free atoms' orbitals, made orthogonal by Löwdin's method, and our own script averages over energy, so counts and shares are approximate.", "A shell's centre is the mean energy of the middle 80% of its filled states, over all its element's atoms, and its marks are the means around their 10% and 90% points. Its count includes its share of the bonds, so a formally empty shell has one too.", "What a shell has below the lowest energy that is counted, as in the 2s bands of N, O and F, is left out, so its count can be short.", "Energies are from the Fermi level, and states are counted down to −12 eV. A shell may have gaps between its marks, so its centre is a mean and needn't be a level. Weight in a distant band can pull a mark far out, and the centre too.", "Densities of states are of both spins, and are converged to about 5%, except beside narrow peaks and in dips. Those at the Fermi level are averaged over about 0.1 eV, so beside a steep edge they take in its tail.", "The rest of the states lies in shells that aren't named, such as most elements' outer s, or in no orbital, as between the atoms. Most metals' empty p shells aren't projected on, so their neighbours' counts and shares take in part of that weight.", "The remaining notes are on the crystal's structure and ground state.", "r²SCAN can give a metal moments that are too large, or that the real one lacks, and can choose the wrong order."], "caution": "The crystal's structure or ground state is in some doubt; see the notes after the results.", "structure": {"cell": {"a": 2.821, "b": 10.401, "c": 8.234}, "sites": [["V", "4c", 0, 0.0231, 0.25], ["V", "8f", 0, 0.3733, 0.0282], ["Pd", "4c", 0, 0.7498, 0.25], ["N", "4a", 0, 0, 0]], "relaxed_in": "r²SCAN", "starting_structure": "a calculated one from the Alexandria database"}, "values": {"filled_shells": {"V 3d": {"electrons_per_atom": 3.8, "centre_eV": -2.04, "lower_mark_eV": -5.9, "upper_mark_eV": -0.3}, "Pd 4d": {"electrons_per_atom": 9.1, "centre_eV": -4.01, "lower_mark_eV": -4.9, "upper_mark_eV": -2.2}, "N 2p": {"electrons_per_atom": 4.1, "centre_eV": -6.36, "lower_mark_eV": -7.3, "upper_mark_eV": -4.3}}, "states_at_the_fermi_level_per_eV_per_atom": 0.65, "mean_states_per_eV_per_atom_in_ranges_from_the_fermi_level": {"−1.5 to 0 eV": 0.93, "−0.3 to 0 eV": 0.84, "0 to 0.3 eV": 0.7, "0 to 1.5 eV": 1.0}, "shares_at_the_fermi_level_percent": {"V 3d": 81, "Pd 4d": 10, "N 2p": 1, "the rest": 8}, "states_at_the_fermi_level_per_eV_per_atom_of_its_element": {"V 3d": 0.88, "Pd 4d": 0.33, "N 2p": 0.04}}, "ground_state": {"method": "r²SCAN", "program": "our DFT code", "energy_above_hull_meV_per_atom": 100, "magnetic_order": "antiferromagnetic"}, "notes_on_the_results": {"notes": ["Within 1.5 eV of the Fermi level the density of states, per eV and atom and averaged over about 0.1 eV, is highest (1.32) at +1.40 eV. Within 1.5 eV of the Fermi level it is lowest (0.63) at +0.05 eV.", "The remaining notes are on the crystal's structure and ground state.", "In its magnetic order, a distortion strains the crystal by up to 0.4% and shifts atoms by up to 0.02 Å, which is averaged out in the structure that is given."]}, "run_times": {"this_property": ["Our DFT code, r²SCAN single point with density of states (20 atoms, 245 k-points, 1,248-point k-mesh for the density of states, spin-polarised): 7.0 min on 16 vCPUs (Intel Xeon)."]}}